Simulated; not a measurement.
{"formula": "LaAgAs2", "space_group": "Pbcm", "property": "Bader charges", "method": {"name": "r²SCAN, with Bader's analysis of the density", "program": "our DFT code", "known_error": "In our tests on over 100 crystals, our DFT code's and VASP's mean charges of an element differed by 0.01 e in the median, and by about 0.3 e at most, in perchlorates, where our DFT code's match a calculation with all the electrons."}, "notes": ["Sites are numbered by element in the order of the structure's list, and are given only where an element's atoms differ by 0.05 e or more.", "A Bader charge is not an oxidation state: in a salt it's usually smaller, and in an alloy it also counts how the atoms share the space.", "Our own script averages the atoms' charges, and gives any maximum of the density on a bond between two like atoms of a non-metal or metalloid to those atoms.", "Electrons between the atoms, as in an electride, count as an atom's unless the density has a maximum there."], "values": {"mean_charges_e": {"La": 1.63, "Ag": 0.01, "As": -0.82}, "charges_of_unlike_sites_e": {"As1": -1.07, "As2": -1.05, "As3": -0.58}, "mean_basin_volumes_Å3": {"La": 21.9, "Ag": 18.5, "As": 25.8}}, "structure": {"cell": {"a": 5.866, "b": 21.521, "c": 5.836}, "sites": [["La", "4d", 0.013, 0.114, 0.25], ["La", "4d", 0.4854, 0.8804, 0.25], ["Ag", "4c", 0.2634, 0.25, 0], ["Ag", "4c", 0.7672, 0.25, 0], ["As", "4d", 0.0148, 0.3362, 0.25], ["As", "4d", 0.4856, 0.6649, 0.25], ["As", "8e", 0.2871, 0.0015, 0.5353]], "relaxed_in": "r²SCAN", "starting_structure": "a calculated one from the Materials Project"}, "ground_state": {"method": "r²SCAN", "program": "our DFT code", "energy_above_hull_meV_per_atom": 0, "magnetic_order": "none"}, "run_times": {"this_property": ["Our DFT code, r²SCAN single point with Bader charges (32 atoms, 140 k-points): 57 s on 16 vCPUs (AMD EPYC)."]}}